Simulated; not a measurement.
{"formula": "Mn3Ge2", "space_group": "R-3m", "property": "Bader charges", "method": {"name": "r²SCAN, with Bader's analysis of the density", "program": "our DFT code", "known_error": "In our tests on over 100 crystals, our DFT code's and VASP's mean charges of an element differed by 0.01 e in the median, and by about 0.3 e at most, in perchlorates, where our DFT code's match a calculation with all the electrons."}, "notes": ["Sites are numbered by element in the order of the structure's list, and are given only where an element's atoms differ by 0.05 e or more.", "A Bader charge is not an oxidation state: in a salt it's usually smaller, and in an alloy it also counts how the atoms share the space.", "Our own script averages the atoms' charges, and gives any maximum of the density on a bond between two like atoms of a non-metal or metalloid to those atoms.", "Electrons between the atoms, as in an electride, count as an atom's unless the density has a maximum there.", "The remaining notes are on the crystal's structure and ground state.", "r²SCAN can give a metal moments that are too large, or that the real one lacks, and can choose the wrong order.", "r²SCAN's large moments on Mn made several metals' volumes over 5% too large in our tests."], "caution": "The crystal's structure or ground state is in some doubt; see the notes after the results.", "structure": {"cell": {"a": 5.215, "c": 19.206}, "sites": [["Mn", "18h", 0.1647, 0.8353, 0.4399], ["Ge", "6c", 0, 0, 0.1153], ["Ge", "6c", 0, 0, 0.332]], "relaxed_in": "r²SCAN", "starting_structure": "a calculated one from the Open Quantum Materials Database"}, "values": {"mean_charges_e": {"Mn": 0.35, "Ge": -0.52}, "charges_of_unlike_sites_e": {"Ge1": -0.62, "Ge2": -0.43}, "mean_basin_volumes_Å3": {"Mn": 11.9, "Ge": 19.8}}, "ground_state": {"method": "r²SCAN", "program": "our DFT code", "energy_above_hull_meV_per_atom": 64, "magnetic_order": "antiferromagnetic"}, "notes_on_the_results": {"notes": ["The remaining notes are on the crystal's structure and ground state.", "In its magnetic order, a distortion strains the crystal by up to 1.6% and shifts atoms by up to 0.06 Å, which is averaged out in the structure that is given."]}, "run_times": {"this_property": ["Our DFT code, r²SCAN single point with Bader charges (20 atoms, 300 k-points, spin-polarised): 72 s on 16 vCPUs (AMD EPYC)."]}}